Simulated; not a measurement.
{"formula": "In4SeS3", "space_group": "Pmn2_1", "property": "one free layer's structure and bands, and the energy to peel it off the crystal", "method": {"name": "r²SCAN+rVV10, with HSE06 for the gap that is marked so", "program": "dft", "known_error": "In our tests its exfoliation energies lay within the wide scatter of measurements for three crystals and 35% under the one measurement for a fourth, the gaps of 11 monolayers were on average a fifth narrower than tunnelling spectra give on a substrate (which itself narrows them), and the ionisation energies of three dichalcogenides were within 0.15 eV of the usual values on a substrate, so that with the narrow gaps their affinities came out 0.4 to 0.6 eV too large, while wide-gap BN's ionisation energy was 1.5 eV too small. Those tests were all without HSE06."}, "notes": ["The layer's values leave out spin–orbit coupling.", "The layer was relaxed with about 14 Å of vacuum between its images, keeping its symmetry, and wasn't tested for distortions or unstable vibrations. Its cell is converged to about 0.3% by its stress, with any steps made between relaxations in fixed cells.", "The space group and the ground state are the bulk crystal's, as are the sizes of the errors in the later notes, though their warnings about the method hold for the layer too."], "caution": "Some of these results are doubtful; see the notes after them.", "values": {"exfoliation_energy_meV_per_Å2": 11.9, "exfoliation_energy_meV_per_atom": 37, "exfoliation_energy_from_a_better_stacking_meV_per_Å2": 23.9, "layer_band_gap_eV": 1.75, "layer_gap_is_direct": true, "layer_valence_top_at": "Γ", "layer_conduction_bottom_at": "Γ", "layer_band_gap_hse06_eV": 2.13, "layer_ionisation_energy_eV": 5.53, "layer_electron_affinity_eV": 3.78, "layer_magnetic_order": "none", "layer_thickness_between_outermost_nuclei_Å": 6.55, "layer_strain_when_freed_percent": {"least": 0.1, "greatest": 0.6}, "layer_spacing_in_the_crystal_Å": 9.6, "shortest_contact_between_layers_Å": 3.79}, "structure": {"free_layer": {"layer_group_in_its_standard_setting": "pm2_1n", "cell": {"a": 6.434, "b": 7.874, "gamma": 90.0}, "columns": ["element", "x", "y", "height_Å"], "atoms": [["In", 0.4711, 0.2327, -3.273], ["In", 0.4711, 0.7673, -3.273], ["In", 0.9949, 0.5, -1.234], ["In", 0.0049, 0.0, -1.227], ["In", 0.5049, 0.5, 1.227], ["In", 0.4949, 0.0, 1.234], ["In", 0.9711, 0.2673, 3.273], ["In", 0.9711, 0.7327, 3.273], ["Se", 0.4014, 0.5, -1.269], ["Se", 0.9014, 0.0, 1.269], ["S", 0.8977, 0.2481, -2.55], ["S", 0.8977, 0.7519, -2.55], ["S", 0.3942, 0.0, -1.155], ["S", 0.8942, 0.5, 1.155], ["S", 0.3977, 0.2519, 2.55], ["S", 0.3977, 0.7481, 2.55]], "relaxed_in": "r²SCAN+rVV10"}, "bulk_crystal": {"cell": {"a": 7.869, "b": 9.599, "c": 6.394}, "sites": [["In", "2a", 0, 0.1213, 0], ["In", "2a", 0, 0.8678, 0.4901], ["In", "4b", 0.2257, 0.3443, 0.4647], ["Se", "2a", 0, 0.8606, 0.8985], ["S", "2a", 0, 0.1163, 0.3907], ["S", "4b", 0.2444, 0.2649, 0.8923]], "relaxed_in": "r²SCAN+rVV10", "starting_structure": "a calculated one from the Alexandria database"}}, "ground_state": {"method": "r²SCAN+rVV10", "program": "dft", "energy_above_hull_meV_per_atom": 143, "magnetic_order": "none"}, "notes_on_the_results": {"notes": ["By an estimate from runs of rigid layers, the crystal would gain 12.0 meV/Å² by sliding its layers to another stacking.", "Where the edges lie is less sure than the gap, since other valleys may come close.", "In HSE06, by the DFT code, at the same positions and without spin–orbit coupling, the layer's gap is 2.13 eV, direct or nearly so. The crystal's gap in HSE06 is 1.49 eV.", "The shortest contact between the crystal's layers is In–S, which may be partly a chemical bond, unlike those in the van der Waals crystals of our tests.", "The remaining notes are on the crystal's structure and ground state.", "At its size, the gap in r²SCAN+rVV10 is typically 20 to 40% too narrow, by our tests, and can be under half the real one."]}, "run_times": {"this_property": ["r²SCAN+rVV10 single point, 18 runs (16 atoms): from 31 s (36 k-points) to 73 s (12 k-points, cell with vacuum) on 4 vCPUs, summing to 16 min.", "r²SCAN+rVV10 single point, 20 runs (16 atoms, 36 k-points): 14 to 59 s each on 16 vCPUs (Intel Xeon), summing to 8.0 min.", "r²SCAN+rVV10 relaxation in a fixed cell, 4 runs (16 atoms, 12 k-points, cell with vacuum): from 63 s to 2.8 min (both of those: 4 steps) on 16 vCPUs (Intel Xeon), summing to 6.7 min.", "r²SCAN+rVV10 single point with band energies, 3 runs (16 atoms, 12 k-points, cell with vacuum): from 18 s (bands at 11 k-points) to 60 s (bands at 38 k-points) on 16 vCPUs, summing to 2.2 min.", "HSE06 single point with band energies, 2 runs (16 atoms): 3.5 min (9 k-points, bands at 2 k-points, cell with vacuum) and 4.8 min (54 k-points, bands at 4 k-points) on 32 vCPUs (AMD EPYC).", "Together these used 10 vCPU-hours."]}}